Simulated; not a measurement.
{"formula": "Pd4Pt3Au2", "space_group": "C2/m", "property": "Mössbauer parameters", "of": {"nucleus": "197Au"}, "method": {"name": "r²SCAN", "program": "dft", "known_error": "Those of linear gold(I) were 11 to 38% too small, and those of square-planar gold(III) up to 1.9 mm/s off, most of all where the measured one is near zero. These runs use the DFT code's usual PAW data, as the ground state did."}, "notes": ["The hyperfine field rests on the calculated magnetic order, leaves out its orbital and dipolar parts, which can be as large, and isn't given as a value. It has hardly been tested at this nucleus, and may be several times off.", "Spin–orbit coupling is left out, which can move the gradients at and beside Pt and Au. In our tests it moved some heavy elements' by next to nothing, and Bi's in Bi₂Se₃ by over half.", "The gradients are those of the magnetic state, whose order, uneven filling of the orbitals or slight distortion can give a site a gradient or an asymmetry that the structure's symmetry forbids.", "Where the asymmetry is near 1, the signs and Vzz's axis say little."], "caution": "The crystal's structure or ground state is in some doubt; see the notes after the results.", "structure": {"cell": {"a": 14.55, "b": 2.776, "c": 7.697, "beta": 114.93}, "sites": [["Pd", "4i", 0.1859, 0, 0.3341], ["Pd", "4i", 0.4806, 0, 0.669], ["Pt", "2a", 0, 0, 0], ["Pt", "4i", 0.1458, 0, 0.6567], ["Au", "4i", 0.3343, 0, 0.0013]], "relaxed_in": "r²SCAN", "starting_structure": "a calculated one from the Alexandria database"}, "values": {"sites": {"Au": {"isomer_shift_mm_per_s": null, "quadrupole_splitting_mm_per_s": -0.27, "Vzz_1e21_V_per_m2": -2.25, "asymmetry": 0.85, "Vzz_axis": "along a", "contact_hyperfine_field_T": null}}}, "ground_state": {"method": "r²SCAN", "program": "dft", "energy_above_hull_meV_per_atom": 103, "magnetic_order": "ferromagnetic", "kind_of_order_is_decided_in_this_method": false}, "notes_on_the_results": {"notes": ["The parameters are for atoms at rest. Velocities are for the γ ray of 77.3 keV. The splitting has the sign of eQVzz, for the ground level's tabulated quadrupole moment Q of +547 mb (Stone, IAEA, INDC(NDS)-0833, 2021).", "At Au the isomer shift comes out as −0.24 mm/s.", "At Au the calculation gives a contact hyperfine field of −8.6 T, counted as positive along the crystal's net spin moment.", "By Löwdin's projections in the DFT code, Au's d orbitals hold 9.71 electrons, and dxy + dx²−y² − (dxz + dyz)/2 − dz² is +0.01, with z along the axis of Vzz. These counts move charge from anions to cations, so they compare only between sites with like neighbours, and to about 0.03 electron. A positive imbalance makes Vzz more positive, but uneven p orbitals, which aren't counted, often outweigh it.", "The isomer shift is against a source in Pt, from the density at the nucleus by a straight line that is fitted to the measured shifts of 12 sites. It misses those by nearly a fifth of their range, so the shift isn't given as a value.", "The remaining notes are on the crystal's structure and ground state.", "The magnetic order is undecided, since the lowest states are too close to rank with confidence. DFT often gives a metal weak moments that the real one lacks, so this one's may not be real.", "The moments vanish in a run with spin–orbit coupling, so the magnetic order that is given may exist only without it."]}, "run_times": {"this_property": ["r²SCAN single point with electric field gradients (9 atoms, 2,700 k-points, spin-polarised): 89 s on 16 vCPUs (AMD EPYC).", "r²SCAN single point with electric field gradients on a coarser k-mesh as a check (9 atoms, 1,344 k-points, spin-polarised): 1.8 min on 16 vCPUs (Intel Xeon).", "r²SCAN single point (9 atoms, 648 k-points, spin-polarised): 30 s on 16 vCPUs (AMD EPYC).", "Together these used 60 vCPU-minutes."]}}